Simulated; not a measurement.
{"formula": "AuCrO2", "space_group": "R-3m", "property": "Mössbauer parameters", "of": {"nucleus": "197Au"}, "method": {"name": "r²SCAN", "program": "dft", "known_error": "Those of linear gold(I) were 11 to 38% too small, and those of square-planar gold(III) up to 1.9 mm/s off, most of all where the measured one is near zero. These runs use the DFT code's usual PAW data, as the ground state did."}, "notes": ["The hyperfine field rests on the calculated magnetic order, leaves out its orbital and dipolar parts, which can be as large, and isn't given as a value. It has hardly been tested at this nucleus, and may be several times off.", "Spin–orbit coupling is left out, which can move the gradients at and beside Au. In our tests it moved some heavy elements' by next to nothing, and Bi's in Bi₂Se₃ by over half.", "The gradients are those of the magnetic state, whose order, uneven filling of the orbitals or slight distortion can give a site a gradient or an asymmetry that the structure's symmetry forbids.", "The remaining notes are on the crystal's structure and ground state.", "In our tests on oxides, the gap in r²SCAN with a U missed measured ones by 0.5 eV on average, and was about as often too wide as too narrow.", "With spin–orbit coupling a gap in r²SCAN+U is usually too narrow, so it needn't be nearer the real one than the gap without.", "r²SCAN+U can choose the wrong magnetic order, or give one to a crystal that really has none."], "values": {"sites": {"Au": {"isomer_shift_mm_per_s": null, "quadrupole_splitting_mm_per_s": -2.02, "Vzz_1e21_V_per_m2": -19.0, "asymmetry": 0, "Vzz_axis": "along c (towards a neighbouring O)", "contact_hyperfine_field_T": null}}}, "structure": {"cell": {"a": 3.019, "c": 18.325}, "sites": [["Au", "3a", 0, 0, 0], ["Cr", "3b", 0, 0, 0.5], ["O", "6c", 0, 0, 0.1133]], "relaxed_in": "r²SCAN+U (U = 1 eV on Cr)", "starting_structure": "a calculated one from the Open Quantum Materials Database"}, "ground_state": {"method": "r²SCAN+U", "program": "dft", "energy_above_hull_meV_per_atom": 0, "magnetic_order": "antiferromagnetic"}, "notes_on_the_results": {"notes": ["The parameters are for atoms at rest. Velocities are for the γ ray of 77.3 keV. They are calculated without the U, on the structure and in the magnetic order that r²SCAN+U gave. The splitting has the sign of eQVzz, for the ground level's tabulated quadrupole moment Q of +547 mb (Stone, IAEA, INDC(NDS)-0833, 2021).", "At Au the isomer shift comes out as −0.50 mm/s.", "At Au the calculation gives a contact hyperfine field of zero.", "By Löwdin's projections in the DFT code, Au's d orbitals hold 9.58 electrons, and dxy + dx²−y² − (dxz + dyz)/2 − dz² is +0.32, with z along the axis of Vzz. These counts move charge from anions to cations, so they compare only between sites with like neighbours, and to about 0.03 electron. A positive imbalance makes Vzz more positive, but uneven p orbitals, which aren't counted, often outweigh it.", "The isomer shift is against a source in Pt, from the density at the nucleus by a straight line that is fitted to the measured shifts of 12 sites. It misses those by nearly a fifth of their range, so the shift isn't given as a value."]}, "run_times": {"this_property": ["r²SCAN single point with electric field gradients (8 atoms, 400 k-points, spin-polarised): 21 s on 4 vCPUs (Intel Xeon).", "r²SCAN single point, 2 runs (8 atoms, spin-polarised): 8 s (121 k-points) and 12 s (400 k-points) on 4 vCPUs (Intel Xeon).", "r²SCAN single point (8 atoms, 400 k-points, spin-polarised): 37 s on 4 vCPUs (Intel Xeon).", "Together these used 5.2 vCPU-minutes."]}}